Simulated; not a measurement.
{"formula": "Er2B2O5Cl2", "space_group": "Pbam", "property": "refractive index and optical absorption", "method": {"name": "r²SCAN by independent particles, moved to HSE06's gap, without excitons, local fields, phonons or spin–orbit coupling", "program": "our DFT code", "known_error": "We have no test with 4f electrons held in the core, and in our tests on 54 other crystals with direct gaps over 1.2 eV, it missed the refractive index measured below the gap by 3% on average."}, "notes": ["The 4f electrons of Er are held in the core, so every transition from or to them is missing, and the real crystal can absorb light below these onsets.", "The onsets share the error of HSE06's gap. In our tests on 19 crystals other than halides to which it gave over 6 eV, HSE06 missed the measured gap, mostly an edge of absorption, by 0.65 eV on average, and was usually too narrow.", "The remaining notes are on the crystal's structure and ground state.", "Er is calculated as trivalent, with its 4f electrons held in the core, so their moment and levels are left out. Its PAW file is pslibrary's, regenerated with an added f projector that was set by agreement with VASP.", "The gap in r²SCAN is usually too narrow, but the 4f levels that are left out, above all Pr's and Tb's, can really lie inside a wide gap, and make the real one narrower still."], "values": {"refractive_index_at_long_wavelengths": 1.65, "electronic_permittivity": 2.72, "refractive_index_at_589_nm": 1.67, "refractive_index_at_589_nm_by_polarisation": {"along a": 1.66, "along b": 1.65, "along c": 1.69}, "birefringence_at_long_wavelengths": 0.03, "birefringence_at_589_nm": 0.035, "abbe_number": 52, "onset_of_direct_absorption_at_1_per_μm_eV": 7.01, "onset_above_band_gap_eV": 0.39, "onset_of_direct_absorption_at_10_per_μm_eV": 7.38, "direct_absorption_at_589_nm_per_μm": 0, "efficiency_of_an_ideal_solar_cell_0.5_μm_thick_by_direct_absorption_percent": 0.0}, "structure": {"cell": {"a": 9.99, "b": 14.765, "c": 5.257}, "sites": [["Er", "4g", 0.0299, 0.1211, 0], ["Er", "4g", 0.07, 0.6087, 0], ["B", "4g", 0.1972, 0.2669, 0], ["B", "4g", 0.2446, 0.9342, 0], ["O", "4g", 0.0617, 0.2757, 0], ["O", "4g", 0.128, 0.4634, 0], ["O", "4g", 0.1335, 0.9876, 0], ["O", "4g", 0.2125, 0.84, 0], ["O", "4g", 0.2425, 0.1803, 0], ["Cl", "4h", 0.0097, 0.1309, 0.5], ["Cl", "4h", 0.0859, 0.6108, 0.5]], "relaxed_in": "r²SCAN", "starting_structure": "a measured one from the Crystallography Open Database"}, "ground_state": {"method": "r²SCAN", "program": "our DFT code", "energy_above_hull_meV_per_atom": 6, "magnetic_order_without_4f_moments": "none"}, "notes_on_the_results": {"notes": ["Every transition is moved up by 0.92 eV, which makes the least direct gap 6.62 eV, as in HSE06. That is also its band gap.", "The transition across r²SCAN's least direct gap, at Γ, is forbidden or nearly so: its Kane energy 2|p|²/m is under 0.01 eV. The first transition at that point whose mean Kane energy is 1 eV or more lies 0.64 eV higher.", "Direct absorption that is under 1 per μm, but can still matter in a thick piece, begins at the least direct gap of 6.62 eV.", "Some polarisation reaches 1 per μm at 6.97 eV, and at 7.22 eV all of them do, a spread of 0.26 eV. By axis, it is first reached at 7.22 eV along a, 7.03 eV along b and 6.97 eV along c.", "Up to 14 eV, the mean ε₂, smoothed by 0.1 eV, has peaks of 3.3 at 8.3 eV, 3.1 at 9.7 eV and 2.8 at 13.2 eV."]}, "run_times": {"this_property": ["Our DFT code, HSE06 single point with band energies (44 atoms, 8 k-points, bands at 5 k-points): 4.0 min on 32 vCPUs (AMD EPYC).", "Our DFT code, r²SCAN single point with independent-particle optics (44 atoms, 30 k-points, 349 bands, k·p interpolation between the k-points): 1.9 min on 16 vCPUs (AMD EPYC).", "Our DFT code, r²SCAN single point with independent-particle optics (44 atoms, 30 k-points, 1 k-point for the optics, 142 empty bands): 36 s on 16 vCPUs (AMD EPYC).", "Together these used 2.8 vCPU-hours."]}}